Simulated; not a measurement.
{"what": "The passage of one F atom through monolayer h-BN with a six-atom hole (one ring) whose 6 rim atoms each carry one H.", "series": ["Non-metal atoms through monolayer h-BN with a six-atom hole (one ring) whose 6 rim atoms each carry one H (the atom changes)", "F atoms through openings in monolayer h-BN (the opening changes)", "F atoms through sheets with a six-atom hole (one ring) whose 6 rim atoms each carry one H (the sheet changes)"], "method": "Plane-wave PAW DFT in VASP 6.6.1, with Gaussian smearing of 0.01 eV, and a correction of the energy for the cell's dipole. Structures, and every value that names no other method, are from r²SCAN+rVV10 on Γ alone, at its own lattice constant. Structures, paths and vibrations are on quicker settings (450 eV, coarser grids and softer datasets), and the values under energies are single points at 500 eV. At each minimum and top the next lower total moment was tried too. So was the next higher, if the free guest and the empty sheet have that much, if moments were opposed, or if the gap for turning a spin was under 1.2 eV. Where a low-lying state had two or more unpaired electrons on separate atoms, one start with those opposed was tried as well. The values of HSE06+D3(BJ), rev-vdW-DF2, RPBE+D3(0) are single points at those structures, from r²SCAN+rVV10's lowest spin state and any of another total within 0.4 eV, and not their own minima or saddles. D3 is added by the library dftd3, with no three-body term. The periodic cell is neutral, with one guest, and the sheet free-standing, with no substrate or field. Spin is collinear, with no spin–orbit coupling. Energies are static, with no zero-point or thermal terms, except where they say so.", "search": "The learned potential PET-MAD-S 1.6 proposed the structures: it dropped the atom on up to ten spots of each face (or of one, where they're alike) and put it at 16 random places in the sheet, all within 3.5 Å of the defect's middle, and relaxed 2 ways through, of which 1 had its minima relaxed in DFT. The minima and tops given here were then relaxed in r²SCAN+rVV10, with every atom free and the cell fixed, by our own optimiser. A hop's images were roughly relaxed across it, each with a spring to its proposed place, and its saddle was then converged with no spring. A saddle's order was tested only in the guest's own vibrations. The atom was also dropped into the widest channel in r²SCAN+rVV10 itself, and straight over the potential's best landing if that lay within the sheet and no other drop had reached it. The potential disfavours an unbonded atom, so DFT also followed the way straight through the widest channel. The path is the lowest over all those hops, which may be joined through copies by symmetry. Hops that looked far lower than the highest weren't climbed. No path was tried on which the atom stays behind in place of one of the sheet's, or carries one away, so a lower route may exist.", "lab_check": "This kind missed its only measured barrier: r²SCAN+rVV10 gives 4.2 eV for H through flat graphene, four times the 1.0 eV that one lab infers for it (Sun et al., arXiv:1912.09220), perhaps of another process. H's binding to graphene is within 3% of a value inferred from its lifetime on graphite, and Si's bond in graphene's vacancy within 4% of its imaged length. Six of seven observed sites or moments are right. The exception is H on h-BN, which is seen on B in a thin film, and here rests unbonded. Nothing is checked for the chalcogenides, or for a barrier at a defect.", "known_errors": "The search can miss a lower path or minimum. Two random cases that were searched again, harder and from another seed, gave the same within 1 meV, which is too few to say how often. The cell's size is still untested for atoms. The other functionals are at the main one's lattice constant, so part of their spread is strain. In graphene and h-BN, RPBE gains about 0.8 eV for each Å by which the sheet's bonds lengthen in all, which can be most of a low barrier, and rev-vdW-DF2 a third of that. ", "definitions": "A minimum counts if the guest has pulled none of the sheet's atoms from its place and lies within 4.3 Å of the defect's axis, or else only where no other was found. A landing is the lowest such one that an atom dropped from that side relaxed into, which can lie within the sheet, or any lower one on the paths at over 0.5 Å from the middle on that side, if the way from there has the same top. A barrier is the path's top over that landing, so it leaves out the energy to get away again afterwards. The binding energy is the free atom's and the empty sheet's, less that of the deepest minimum that counts, which needn't lie on the path. A height is over the sheet's middle plane, as that lies about the atom. ", "empty_sheet": {"cell": "B33N33H6", "lattice_constant_A": 2.498, "faces_are_alike": true, "widest_straight_channel_radius_to_the_nuclei_A": 1.72, "buckling_A": 0.01, "cell_moment_muB": 0, "gap_between_the_cells_levels_at_Γ_eV": {"r²SCAN+rVV10": 4.93, "HSE06+D3(BJ)": 5.62}, "about": "It was relaxed from the lowest form that an earlier search, in our DFT code, had found from starts near the plain cut. One whose atoms have hopped to other sites could be lower.", "largest_move_as_the_opening_relaxed_A": 0.17}, "free_atom_moment_muB": {"r²SCAN+rVV10": 1.0, "HSE06+D3(BJ)": 1.0, "rev-vdW-DF2": 1.0, "RPBE+D3(0)": 1.0}, "outcome": "There is no barrier to give, as no path gave a reliable top.", "energies": {"binding_energy_eV": {"r²SCAN+rVV10": 2.65, "HSE06+D3(BJ)": 2.33, "rev-vdW-DF2": 2.87, "RPBE+D3(0)": 2.54}, "deepest_minimum_over_half_a_molecule_of_F₂_eV": {"r²SCAN+rVV10": -1.81, "HSE06+D3(BJ)": -1.58, "rev-vdW-DF2": -1.69, "RPBE+D3(0)": -1.56}, "deepest_minimum_over_an_adatom_on_the_perfect_sheet_eV": {"r²SCAN+rVV10": -1.03, "HSE06+D3(BJ)": -1.25, "rev-vdW-DF2": -0.79, "RPBE+D3(0)": -0.75}}, "agreement": {"binding_energy": "The 4 functionals span 0.54 eV (20% of r²SCAN+rVV10's value), and agree on the sign."}, "landing_from_above": {"height_A": 0.7, "nearest_neighbours_A": {"B": [1.4]}, "moment_in_the_guest's_paw_sphere_muB": 0.03, "guest_bader_charge_e": -0.84, "largest_move_of_a_sheet_atom_A": 1.4, "cell_moment_muB": {"r²SCAN+rVV10": 1.0, "HSE06+D3(BJ)": 1.0, "rev-vdW-DF2": 1.0, "RPBE+D3(0)": 1.0}, "gap_between_the_cells_levels_at_Γ_eV": {"r²SCAN+rVV10": 1.24, "HSE06+D3(BJ)": 1.92}}, "held_in_the_widest_channel": {"about": "In r²SCAN+rVV10 on the quicker settings, with the atom held at the height at which that is narrowest, and all else roughly relaxed on a spring. It needn't be a minimum or a saddle.", "over_the_free_atom_eV": -1.33}, "structures": {"about": "Cartesian positions in Å, from r²SCAN+rVV10, of the guest and then of 24 of the sheet's atoms about its way.", "cell": [[14.99, 0.0, 0.0], [-7.495, 12.982, 0.0], [0.0, 0.0, 14.0]], "empty": ["B -1.25 3.61 0.00", "N 0.00 2.95 0.00", "N 2.55 -1.47 0.00", "B 2.53 1.46 0.01", "N 3.75 0.73 0.00", "B 1.25 3.61 0.00", "N 2.51 2.88 0.00", "B -5.00 1.45 0.00", "N -3.75 0.73 0.00", "B -2.50 -2.89 0.00", "N -1.24 -3.61 0.00", "B -3.75 -0.72 0.00", "N -2.55 -1.47 -0.01", "B -2.53 1.46 0.00", "B -3.75 3.61 0.00", "N -2.51 2.88 0.00", "B 0.00 -2.92 0.00", "N 1.24 -3.61 0.00", "H 0.00 -1.72 0.00", "H -1.68 -0.97 -0.01", "H -1.49 0.86 0.00", "H 0.00 1.94 0.00", "H 1.49 0.86 0.01", "H 1.68 -0.97 0.01"], "landing_from_above": ["F -1.41 0.81 0.89", "B -1.23 3.63 0.19", "N 0.02 2.95 0.17", "N 2.56 -1.48 -0.12", "B 2.53 1.46 -0.04", "N 3.76 0.72 -0.06", "B 1.26 3.61 0.06", "N 2.52 2.88 0.00", "B -4.99 1.43 0.13", "N -3.75 0.70 0.25", "B -2.50 -2.90 0.02", "N -1.24 -3.62 -0.04", "B -3.75 -0.75 0.16", "N -2.55 -1.49 0.12", "B -2.48 1.43 0.23", "B -3.74 3.61 0.13", "N -2.48 2.90 0.26", "B 0.01 -2.92 -0.08", "N 1.25 -3.62 -0.09", "H 0.00 -1.73 -0.12", "H -1.68 -0.98 0.21", "H -2.23 1.30 -1.11", "H 0.01 1.95 0.27", "H 1.50 0.86 -0.05", "H 1.69 -0.97 -0.13"]}, "run_times": ["r²SCAN+rVV10 relaxations of the perfect sheet's unit in VASP, at eight lattice constants (2 atoms): 412 s on 8 vCPUs (AMD EPYC).", "r²SCAN+rVV10 relaxation in VASP, with any trials of other spin states, 9 runs (72 to 73 atoms): 176 to 13,020 s each on 16 vCPUs (AMD EPYC, Intel Xeon).", "a search for resting places and paths, by the learned potential PET-MAD-S 1.6 (73 atoms): 813 s on 8 vCPUs (AMD EPYC).", "r²SCAN+rVV10 relaxation of one image across its path, in VASP, 88 runs (73 atoms): 341 to 7,706 s each on 16 vCPUs (AMD EPYC, Intel Xeon).", "r²SCAN+rVV10 search for a saddle in VASP, which didn't settle, 5 runs (73 atoms): 7,576 to 25,447 s each on 16 vCPUs (AMD EPYC, Intel Xeon).", "r²SCAN+rVV10 search for a saddle in VASP, with the guest's vibrations and any trials of other spin states there, 3 runs (73 atoms): 13,269 to 22,479 s each on 16 vCPUs (AMD EPYC).", "single points in VASP, with any trials of other spin states, by r²SCAN+rVV10, rev-vdW-DF2, RPBE+D3(0), 3 runs (72 to 73 atoms): 350 to 3,513 s each on 16 vCPUs (AMD EPYC).", "single points in VASP, with any trials of other spin states, by r²SCAN+rVV10, HSE06+D3(BJ), 3 runs (72 to 73 atoms): 269 to 1,089 s each on 32 vCPUs (AMD EPYC).", "single points in VASP, with any trials of other spin states, by r²SCAN+rVV10 (72 atoms): 221 s on 16 vCPUs (AMD EPYC).", "the guest's vibrations by finite differences, in r²SCAN+rVV10, in VASP (73 atoms): 1,877 s on 16 vCPUs (AMD EPYC).", "single points in VASP, with any trials of other spin states, by r²SCAN+rVV10, rev-vdW-DF2, RPBE+D3(0), 2 runs (1 to 2 atoms): 164 to 590 s each on 8 vCPUs (AMD EPYC).", "single points in VASP, with any trials of other spin states, by r²SCAN+rVV10, HSE06+D3(BJ), 2 runs (1 to 2 atoms): 159 to 284 s each on 8 vCPUs (AMD EPYC).", "single points in VASP, with any trials of other spin states, by r²SCAN+rVV10 (1 atoms): 207 s on 8 vCPUs (AMD EPYC).", "r²SCAN+rVV10 relaxation in VASP, with any trials of other spin states (2 atoms): 161 s on 8 vCPUs (Intel Xeon)."]}